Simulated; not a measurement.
{"material": "amorphous Hf₇₄Al₁₇Si₉ oxide", "nominal_atomic_percent": {"Al": 5.83, "Hf": 25.39, "O": 65.69, "Si": 3.09}, "how_its_cells_were_made": "The learned potential PET-MAD-S 1.6 cooled 6 melts of about 101 atoms (starting temperature 3900 to 4400 K) at 86 to 97 K/ps, with its pressure corrected to DFT's, to 45% of their starting temperature, and then to 300 K in a few ps. VASP, in r²SCAN+rVV10 without spin, then relaxed each glass's atoms and volume at 0 K. Springs kept the hot anions from pairing. So fast a quench leaves more disorder than a real glass has, and the composition may really crystallise or unmix.", "cells": 6, "density": {"method": "The volume that VASP's r²SCAN+rVV10 gave after the learned potential's quench.", "known_error": "It was 4% from the measured density (root mean square) in 45 oxide glasses and dense films.", "g_per_cm3": 8.06}, "thermal_conductivity": {"method": "Calculated by the harmonic theory of Allen and Feldman, in r²SCAN+rVV10 without spin, by our plane-wave PAW DFT code. That relaxed each cell's atoms again at its volume, to 0.003 eV/Å, and found its force constants by perturbation theory, at 500 eV and Γ. They were interpolated to 4×4×4 wavevectors, with the long-ranged forces of the Born charges. A mode's diffusivity sums its couplings to the others by the heat flux, and we gave that sum's delta function a Gaussian's standard deviation of 1.2 to 1.3 meV, which is four spacings of the lower half of the modes. The modes have Bose–Einstein statistics, and the structure is frozen at every temperature. Anharmonicity, the long free paths of sound waves, any electrons' heat and a film's interfaces are left out.", "known_error": "It usually reads low, and it failed its check on films. For about 55 bulk oxide glasses at room temperature, it gave a median 0.8 of the measured value, and 0.65 to 1.1 for eight in ten. About a quarter of those were measured as diffusivities, which we multiplied by our own heat capacities. For 19 oxide and nitride films the median was 0.8 too, but that range was 0.5 to 1.6, and it predicted the changes between one laboratory's films no better than assuming none. In–Zn and In–Ga–Zn oxides read 0.45 to 0.75, and no oxide of Hf or Zr could be checked. Other temperatures are nearly unchecked, and the cold values can be much lower still, as Si₃N₄'s was at 100 K.", "numerical_tests": "In tests on three to fourteen oxide cells each, other k-points, a higher cutoff or HSE06 moved the value at 300 K by under 2%. Twice the atoms moved Al₂O₃'s by 2%, and SiO₂'s by −1 ± 8%. VASP's force constants, with our own sum, agreed within 3% in two cells.", "cautions": ["Some of these results are doubtful; see the notes after them."], "at_300_k_w_per_m_k": 0.813, "its_standard_error_over_the_cells": 0.02, "by_cell_at_300_k_w_per_m_k": {"1": 0.822, "2": 0.742, "3": 0.83, "4": 0.858, "5": 0.809, "6": 0.819}, "thermal_diffusivity_at_300_k_mm2_per_s": 0.326, "by_temperature_w_per_m_k": {"100 K": 0.373, "150 K": 0.53, "200 K": 0.653, "250 K": 0.746, "300 K": 0.813, "400 K": 0.899, "500 K": 0.948, "600 K": 0.978}, "notes_on_the_results": {"cautions": ["In cell 4, the Bragg reflections are near or over our limit for a glass, so there may be some crystalline order."]}}, "minimum_thermal_conductivity": {"method": "Cahill and Pohl's formula, for comparison, with the speeds of sound from Voigt's averages of VASP's r²SCAN+rVV10 elastic constants. For those a learned potential proposed how the ions follow a strain.", "known_error": "For about 75 oxides and nitrides, the value at 300 K was a median 1.0 times the measured one, and 0.7 to 1.6 for eight in ten. Such cells' Young's moduli average about a fifth under the measured ones, so the speeds are probably a tenth low.", "longitudinal_and_transverse_speeds_km_per_s": [4.99, 2.64], "at_300_k_w_per_m_k": 0.97, "at_high_temperature_w_per_m_k": 1.1}, "thermodynamics": {"method": "Our harmonic sums over the same r²SCAN+rVV10 modes of our DFT code, at constant volume.", "known_error": "They weren't checked against measurements. They leave out anharmonicity, expansion, the glass transition and the configurational entropy.", "heat_capacity_j_per_g_k": {"100 K": 0.123, "150 K": 0.187, "200 K": 0.239, "250 K": 0.279, "300 K": 0.31, "400 K": 0.35, "500 K": 0.374, "600 K": 0.388}, "vibrational_entropy_at_300_k_j_per_k_and_mole_of_atoms": 18.6, "zero_point_energy_mev_per_atom": 74.5}, "vibrations": {"method": "Our sums over the same harmonic r²SCAN+rVV10 modes and Allen–Feldman diffusivities of our DFT code, with the cells pooled. A participation ratio is 1 where all atoms share a mode's energy equally.", "known_error": "They weren't checked against measurements. In four cells of various glasses, VASP's wavenumbers agreed within about 5 cm⁻¹ (root mean square). So small a cell describes the lowest band poorly, and overstates a localised mode's participation ratio.", "columns": ["per cent of the modes", "their mean diffusivity in mm²/s", "per cent of the conductivity at 300 K", "their mean participation ratio at Γ", "per cent of the infrared intensity at Γ, by the Born charges of every cell"], "by_wavenumber_per_cm": {"0 to 100": [8.5, 0.533, 19.0, 0.2, 0.6], "100 to 200": [17.3, 0.339, 23.8, 0.27, 4.0], "200 to 300": [13.9, 0.265, 13.9, 0.36, 12.9], "300 to 400": [13.7, 0.313, 14.5, 0.37, 22.6], "400 to 500": [13.7, 0.313, 12.5, 0.36, 19.2], "500 to 600": [11.9, 0.282, 8.3, 0.31, 14.9], "600 to 700": [7.8, 0.296, 4.6, 0.27, 9.3], "700 to 800": [6.6, 0.248, 2.6, 0.22, 6.2], "800 to 900": [3.9, 0.119, 0.6, 0.1, 4.2], "900 to 1000": [1.9, 0.078, 0.1, 0.05, 3.5], "1000 to 1100": [0.7, 0.059, 0.0, 0.03, 1.6], "1100 to 1200": [0.3, 0.041, 0.0, 0.02, 0.9]}}, "dielectric_response": {"method": "Perturbation theory in r²SCAN+rVV10 by our DFT code, on a shifted 2×2×2 mesh, with the ions' part from the harmonic modes at Γ. One soft mode can dominate that part in a cell, so these are medians over every cell.", "known_error": "These weren't themselves checked against measurements. In 356 oxide cells both constants were a median 2% above those of a method in VASP, whose static constant erred by about 25% against measured oxides. That one was 1.6 to 1.8 times too high for five of nine films with much La or Zr, and only 0.4 to 0.6 of the four highest measured constants, those of Nb₂O₅, SrTa₂O₆, LaLuO₃ and a bismuth borate.", "electronic_dielectric_constant": 3.98, "static_dielectric_constant": 16.1, "mean_born_charges_e": {"Al": 3.01, "Hf": 4.87, "O": -2.33, "Si": 3.62}}, "run_times": ["r²SCAN+rVV10 relaxation, perturbation theory with a field and Allen–Feldman sums in our DFT code, 6 runs (99 to 102 atoms): 691 to 839 s each on 16 vCPUs (AMD EPYC)."]}